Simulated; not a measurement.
{"formula": "Ba4SnF10", "space_group": "I4/m", "property": "Seebeck coefficient against doping and temperature", "of": {"carriers": "holes"}, "method": {"name": "Boltzmann equation at a constant relaxation time, on HSE06's bands with spin–orbit coupling, as our own script fitted them to its levels and r²SCAN's", "program": "The DFT code and BoltzTraP2 26.3.1", "known_error": "In our only tests with gaps over 1 eV in r²SCAN, on three oxides and TiCoSb, whose gaps reach 2.2 eV, it fell short of all 14 measured coefficients, typically by a third."}, "notes": ["BoltzTraP2 interpolated the bands from 81 k-points that symmetry leaves distinct, and misses further points near the edges by about 1 meV.", "Each mass is that of one parabolic band with as many holes and the same conductivity or Seebeck coefficient.", "While one sign of carrier conducts, the coefficient depends on how the relaxation time changes with energy, and not on its length. The second set of values has scattering in proportion to the density of states, which in doped crystals missed measurements by more, nearly always falling short, and sometimes had the wrong sign.", "The highest power factor is sought among the dopings of 10¹⁷ to 10²¹ per cm³ that give the coefficient the carriers' own sign, and leave the Fermi level within 0.5 eV of the gap.", "Doping only moves the Fermi level in the static crystal's bands, which is crude at 10²¹ per cm³. Phonon drag and polarons are left out, and whether the crystal can be so doped or so heated isn't calculated.", "The remaining notes are on the crystal's structure and ground state.", "The gap of a halide in r²SCAN is typically 25 to 35% too narrow, by our tests."], "caution": "Some of these results are doubtful; see the notes after them.", "structure": {"cell": {"a": 9.671, "c": 6.123}, "sites": [["Ba", "8h", 0.2023, 0.3993, 0], ["Sn", "2a", 0, 0, 0], ["F", "4d", 0, 0.5, 0.25], ["F", "16i", 0.097, 0.1936, 0.2411]], "relaxed_in": "r²SCAN", "starting_structure": "a calculated one from the Alexandria database"}, "values": {"net_doping_per_cm3": [1e+18, 1e+19, 1e+20, 1e+21], "seebeck_coefficient_microvolt_per_K": {"300 K": [750, 552, 352, 144], "600 K": [768, 569, 370, 161], "900 K": [771, 573, 373, 164]}, "seebeck_coefficient_with_scattering_by_density_of_states_microvolt_per_K": {"300 K": [774, 575, 376, 165], "600 K": [785, 586, 387, 178], "900 K": [788, 589, 390, 182]}, "seebeck_coefficient_by_axis_microvolt_per_K": {"a": {"300 K": [772, 574, 375, 178], "600 K": [815, 617, 418, 215], "900 K": [815, 616, 417, 210]}, "c": {"300 K": [749, 550, 351, 142], "600 K": [763, 564, 365, 156], "900 K": [766, 567, 368, 158]}}, "conductivity_over_relaxation_time_1e18_per_ohm_m_s": {"300 K": [0.0039, 0.039, 0.39, 3.7], "600 K": [0.0032, 0.032, 0.31, 2.9], "900 K": [0.0026, 0.026, 0.25, 2.3]}, "conductivity_over_relaxation_time_by_axis_1e18_per_ohm_m_s": {"a": {"300 K": [0.00037, 0.0037, 0.037, 0.37], "600 K": [0.00041, 0.0041, 0.041, 0.43], "900 K": [0.00042, 0.0042, 0.042, 0.42]}, "c": {"300 K": [0.011, 0.11, 1.1, 10], "600 K": [0.0087, 0.087, 0.86, 7.9], "900 K": [0.0069, 0.069, 0.68, 6.2]}}, "fermi_level_below_the_valence_band_top_eV": {"300 K": [-0.18, -0.12, -0.06, 0.01], "600 K": [-0.39, -0.27, -0.15, -0.02], "900 K": [-0.61, -0.43, -0.25, -0.06]}, "conductivity_mass_in_electron_masses": {"300 K": [7.3, 7.3, 7.3, 7.7], "600 K": [8.9, 8.9, 9.0, 9.6], "900 K": [11, 11, 11, 12]}, "seebeck_mass_in_electron_masses": {"300 K": [7.3, 7.3, 7.2, 5.8], "600 K": [4.2, 4.2, 4.1, 3.4], "900 K": [2.9, 2.9, 2.8, 2.3]}, "highest_power_factor_over_relaxation_time_1e10_W_per_m_K2_s": {"300 K": 8.4, "600 K": 8.0, "900 K": 6.7}, "doping_at_that_power_factor_per_cm3": {"300 K": 6e+20, "600 K": 7e+20, "900 K": 7e+20}, "seebeck_coefficient_at_that_power_factor_microvolt_per_K": {"300 K": 191, "600 K": 198, "900 K": 201}, "gap_of_these_bands_eV": 5.94}, "ground_state": {"method": "r²SCAN", "program": "dft", "energy_above_hull_meV_per_atom": 53, "magnetic_order": "none"}, "notes_on_the_results": {"notes": ["The holes are so heavy that they may hop rather than move in bands, which the calculation assumes.", "The bands are r²SCAN's, corrected by a fit to HSE06's own levels at 36 k-points. Near the edges the fit misses a point that is left out of it by about 2 meV, on average.", "The bands have a gap of 5.94 eV, against a gap of 5.03 eV in r²SCAN with spin–orbit coupling.", "Within 0.3 eV of their top, the valence bands have maxima at the zone-boundary point k = (0.5, 0.5, 0.5) (one valley). Here k is in the reciprocal axes of the conventional cell. Valleys with a barrier of under 15 meV between them count as one.", "The values without an axis are for grains of all orientations side by side. It can conduct under 5% as well in the plane of a and b as it does at best, so the coefficient there is of little use."]}, "run_times": {"this_property": ["r²SCAN+SOC single point with band energies, 3 runs (15 atoms, 32 k-points): from 10 s (bands at 28 k-points) to 54 s (bands at 93 k-points) on 16 vCPUs, summing to 77 s.", "Gaussian-process model of a hybrid's correction to the bands, 3 runs: 1 to 2 s each on 4 vCPUs (Intel Xeon), summing to 4 s.", "HSE06+SOC single point with band energies, 3 runs (15 atoms, 3×3×3 k-mesh, light settings): from 68 s (bands at 9 k-points) to 2.3 min (bands at 12 k-points) on 32 vCPUs (Intel Xeon), summing to 4.8 min.", "BoltzTraP2, band interpolation and Boltzmann transport (15 atoms, 6 bands, 81 irreducible k-points): 5 s on 4 vCPUs (Intel Xeon).", "BoltzTraP2, band interpolation and search for valleys (15 atoms, 6 bands, 81 irreducible k-points): 2 s on 4 vCPUs (Intel Xeon).", "Together these used 2.9 vCPU-hours."]}}